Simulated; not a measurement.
{"film": "amorphous Ga–Zn oxide (Ga:Zn = 1:2)", "defect": "an oxygen vacancy", "series": "Oxygen vacancies in amorphous Ga–Zn oxide (Ga:Zn = 1:2), from site to site", "method": "Plane-wave PAW DFT in our DFT code, at the one k-point (¼, ¼, ¼) and at the film's own fixed lattice. r²SCAN found the structures, with the middle of a smooth cutoff at 330 eV in the searches and then at 540 eV. HSE06, DD-PBE0 and HISS are single points at those structures, at 510 eV. DD-PBE0 has 1/ε∞ = 0.302 of exact exchange, by the film's calculated ε∞, and HISS is a double range-separated hybrid. An even number of electrons was relaxed without spin, and then tested for a lower magnetic state in r²SCAN, but in the hybrids only at saddles with a narrow gap. \"HSE06, relaxed\" is no single point, but has each structure converged again in HSE06. At each charge DFT relaxed starting structures about the site, and for a full shell that stayed there a learned potential proposed more. The lowest form at the site was taken, which needn't be the lowest in the cell. Where hops were searched, it then settled, step by step, into any lower minimum that it reaches with its electrons kept, either over less than 0.2 eV or, if that minimum is no hop away, by a way no higher than its lowest hop. Values are for the settled form unless they say otherwise. A vacancy lies at that O site of the perfect film which is left over when all O are matched to those by the least movement, so it can move while trapped electrons stay on some of the same metals. An ionised one often settles at another site, and its main level then includes that move. Annealing, which wasn't done, would let an ionised one find lower sites and the glass close up further about it, and so raise its levels. A formation energy has the Fermi level at the conduction edge, counts O from ½O₂ and H from ½H₂ at rest, and has Kumagai and Oba's correction for a charge's images. A level (q/q′) is the Fermi level at which those charges tie. Levels are counted from the same method's conduction edge in the perfect cell, with its atoms at rest, so a negative one is in the gap and a positive one in the band. That edge is at Γ, from a 2×2×2 mesh. Electrons that spread over more than a quarter of the atoms are the band's, and give no value. Atoms' shares and charges, lengths and harmonic wavenumbers are r²SCAN's. A free energy adds the ideal gas and three modes for each atom that comes or goes, and no other change in the film's vibrations or edges. To see whether the glass itself had relaxed, each full shell's form was undone, with any missing O put back in the best of up to 25 holes. A form one hop away wasn't, and may include such a gain. It's the end of one of the lowest few hops, and others may end lower. In, Ga and Zn count as bonded to O within 2.65, 2.35 and 2.5 Å, and to H within 2.45, 2.2 and 2.25. A bond to O is broken or made if it passes that by 0.15 Å on both sides. Coordinates are in Å from the O, the vacant site, the H or the middle of two H.", "film's_making": "The film is modelled by 7 cubic, periodic and stoichiometric cells of 156 atoms, with no surface and no hydrogen of their own. A learned potential cooled each from a melt, at 30 K/ps from 1,900 to 700 K, at no pressure. Most compositions were cooled more slowly, but those like this one then tend to crystallise. 1 more of this film's cells was dropped for beginning to crystallise. r²SCAN relaxed the cells to zero pressure, though a cube keeps a shear stress of about 1 GPa, and aged them: it put a vacancy (neutral, and +2) or a proton at each O, or a hydride beside each metal atom, relaxed, undid that and relaxed again, and kept any form that was over 0.04 eV lower with no O–O or metal–metal bond. A wider search can still find lower ones. A sputtered or ALD film isn't made so, and its structure may differ.", "known_errors": "At 34 sites r²SCAN's search was repeated with twice the effort and another seed. Of their 60 forms, 49 kept their energy within 0.05 eV. Seven came out lower, by up to 0.4 eV (about 30% of r²SCAN's gap), and four higher, by up to 0.75. Forms in five compositions were relaxed again in cells eight times as large, in r²SCAN at the lower cutoff and with no new search. Some bare vacancies then gave their electrons to the band, and fell by 0.4 to 1.5 eV (30% of r²SCAN's gap or more), so the small cell can hold forms that a film wouldn't. They were all three neutral ones whose filled level lay within 0.3 eV of the conduction edge, three of 13 from there to 0.7, and seven of nine at +1 within 0.6, but none of 13 deeper forms. With electrons kept at the defect, 39 levels moved by 0.05 eV (root mean square; 4% of that gap), and 81 formation energies by 0.06, but 20 others, in which more than five atoms move over 0.5 Å, by 0.18 (15%). At the same structures, 16 r²SCAN levels differed in VASP by 0.04 eV, and 40 formation energies by 0.07 (root mean squares; 3 and 5% of the gap). From each method's conduction edge, 29 levels lay on average 0.57 eV higher in r²SCAN than in the RPA with G₀W₀'s edge, and 0.40 higher in HSE06 (19 and 14% of G₀W₀'s gap). DD-PBE0's and HISS's differed from the RPA's by 2 and 5% of it (root mean squares), though their gaps are 17% wider. Where the ionised vacancy barely stays at its site, how far it settles depends on the search. ", "lab_check": "We found no measured thermodynamic level or formation energy of this defect in an amorphous film, so those and their trends with composition are unchecked. In crystalline ZnO, each method makes the vacancy deep, with no stable +1 charge, as is observed. Its filled level's depth there was 32% (1.0 eV) less than its absorption peak's energy in HSE06, which misses our bar of 0.8 eV, and 9 to 11% less in DD-PBE0 and HISS. With no bar set, 53 neutral vacancies' filled levels in amorphous InGaZnO₄ were compared with the mean optical depths of states in two sorts of transistor, which were put down to vacancies only by comparison with DFT. On average HSE06's were 17 and 31% too shallow, DD-PBE0's 36 and 13% too deep, and HISS's within 15%. HSE06's gap of amorphous InGaZnO₄ is 21% under measured ones, and DD-PBE0's and HISS's are 8 to 9% over.", "cell": {"atoms": "Ga24 Zn48 O84", "side_Å": 12.56, "film's_density_g/cm³": 5.14}, "site": "cell 1, site 154 (Ga2Zn), an O that was chosen at random, apart from its cell's others", "that_O_in_the_perfect_film": {"its_metals_(and_how_many_O_each_has)": "Ga at 1.86 Å (4 O), Ga at 1.87 Å (4 O), Zn at 2.00 Å (4 O)", "Bader_charge_e": -1.31, "electron's_potential_energy_over_the_mean_at_O_eV": -0.53, "atoms_within_3.5_Å_xyz": "O 0.00 0.00 0.00; Ga 1.52 0.52 0.93; Ga -1.58 0.42 0.92; Zn 0.33 -1.74 -0.93; O 0.88 -2.70 0.66; O -1.57 2.26 1.02; O -1.51 -0.55 2.49; O 1.80 2.35 0.48; O 1.30 0.23 2.70; Zn -0.76 -2.34 1.74; O -3.01 -0.14 -0.09; O 1.88 -1.23 -2.06; O 3.21 0.17 0.19; O -1.53 -2.46 -1.75"}, "cell's_gap_eV": {"r²SCAN": 1.54, "HSE06": 2.8, "DD-PBE0": 4.03, "HISS": 3.71, "HSE06, relaxed": 2.83}, "calculated_static_permittivity_in_the_correction": 10.6, "charges": [{"charge": "+2", "starting_structures": "21, of which 21 went to another place or bonding", "has_settled_at_another_O_site": {"its_metals_(and_how_many_O_each_has)": "Zn at 1.94 Å (4 O), Zn at 2.00 Å (4 O), Zn at 2.07 Å (5 O), Zn at 2.13 Å (4 O)", "Bader_charge_e": -1.27, "electron's_potential_energy_over_the_mean_at_O_eV": 0.11}, "from_the_chosen_site_Å": 2.92, "film's_change": {"furthest_move": "O by 2.38 Å", "move_over_0.5_Å": "3 O and 5 Zn", "bonds_broken": "7 Zn–O", "bonds_made": "2 Ga–O and 5 Zn–O"}, "atoms_within_3.5_Å_xyz": "Zn -1.67 0.75 1.23; O -0.95 2.17 -0.15; Zn 2.21 -0.66 1.24; O 1.05 -2.32 0.65; O -1.26 -0.61 2.47; Zn 1.02 -2.31 -1.30; Ga 0.58 3.05 0.42; O 1.07 1.39 -2.77; O -3.27 -0.16 0.42; Zn 2.68 1.20 -1.60; O 3.33 -0.27 -0.44", "formation_energy_eV": {"r²SCAN": 3.72, "HSE06": 4.1, "DD-PBE0": 5.17, "HISS": 5.22, "HSE06, relaxed": 4.11}, "of_which_the_images'_correction_in_r²SCAN_eV": 0.48, "a_lower_form_one_hop_away": {"hop": "the vacancy moves", "barrier_in_r²SCAN_eV": 1.08, "formation_energy_eV": {"r²SCAN": 3.14, "HSE06": 3.54, "DD-PBE0": 4.64, "HISS": 4.65, "HSE06, relaxed": 3.57}}, "formation_energy_at_the_chosen_site,_before_it_settles_eV": {"r²SCAN": 4.12, "HSE06": 4.46, "DD-PBE0": 5.49, "HISS": 5.39, "HSE06, relaxed": 4.48}}, {"charge": "+1", "starting_structures": "9, of which 1 gave electrons to the conduction band and 1 trapped their charge elsewhere in the film", "trapped_electrons": {"of_the_highest_filled_level": "Zn with 3 O has 30% (and gains 0.41 e), Zn with 3 O has 10% (and gains 0.12 e), Zn with 3 O has 5% (and gains 0.08 e)", "closest_of_those_metals": "Zn–Zn at 2.94 Å, against 2.98 in the perfect film"}, "has_settled_at_another_O_site": {"its_metals_(and_how_many_O_each_has)": "Zn at 1.94 Å (4 O), Zn at 2.00 Å (4 O), Zn at 2.07 Å (5 O), Zn at 2.13 Å (4 O)", "Bader_charge_e": -1.27, "electron's_potential_energy_over_the_mean_at_O_eV": 0.11}, "from_the_chosen_site_Å": 2.92, "film's_change": {"furthest_move": "O by 2.62 Å", "move_over_0.5_Å": "1 O and 1 Zn", "bonds_broken": "3 Zn–O", "bonds_made": "2 Ga–O"}, "trapped_electrons'_Kohn–Sham_level_eV": {"r²SCAN": -0.84, "HSE06": -1.41, "DD-PBE0": -2.45, "HISS": -1.9, "HSE06, relaxed": -1.4}, "formation_energy_eV": {"r²SCAN": 4.2, "HSE06": 4.32, "DD-PBE0": 4.88, "HISS": 4.96, "HSE06, relaxed": 4.32}, "of_which_the_images'_correction_in_r²SCAN_eV": 0.17}, {"charge": "0", "starting_structures": "34, of which 6 gave electrons to the conduction band and 1 went to another place or bonding", "trapped_electrons": {"of_the_highest_filled_level": "Ga with 3 O has 18% (and gains 0.61 e), Ga with 4 O has 17% (and gains 0.56 e)", "closest_of_those_metals": "Ga–Ga at 2.56 Å, against 3.10 in the perfect film"}, "film's_change": {"furthest_move": "Zn by 1.97 Å", "move_over_0.5_Å": "5 Zn and 1 O", "bonds_broken": "5 Zn–O", "bonds_made": "5 Zn–O"}, "atoms_within_3.5_Å_xyz": "Ga 1.26 0.33 0.87; Ga -1.29 0.47 0.81; O 1.02 -1.92 0.95; O -2.85 -0.08 -0.11; O -1.47 -0.42 2.48; O 1.72 2.30 0.55; Zn -0.80 -2.20 1.76; O -1.64 2.31 1.03; O 1.57 0.00 2.73; O 3.13 0.22 0.24; O 2.19 -1.25 -2.04; Zn 1.41 0.20 -3.07; Zn 1.97 -2.74 -0.42; Ga -2.85 -1.89 -0.60; Zn 0.06 3.36 0.93", "trapped_electrons'_Kohn–Sham_level_eV": {"r²SCAN": -1.4, "HSE06": -2.18, "DD-PBE0": -3.27, "HISS": -2.8, "HSE06, relaxed": -2.17}, "formation_energy_eV": {"r²SCAN": 3.91, "HSE06": 3.74, "DD-PBE0": 3.81, "HISS": 4.05, "HSE06, relaxed": 3.74}, "a_lower_form_one_hop_away": {"hop": "the vacancy moves", "barrier_in_r²SCAN_eV": 1.14, "formation_energy_eV": {"r²SCAN": 3.58, "HSE06": 3.42, "DD-PBE0": 3.5, "HISS": 3.76, "HSE06, relaxed": 3.4}}}], "level_(+2/0)_from_the_conduction_edge_eV": {"r²SCAN": 0.09, "HSE06": -0.18, "DD-PBE0": -0.68, "HISS": -0.59, "HSE06, relaxed": -0.19}, "that_level_with_the_lower_forms_one_hop_away_eV": {"r²SCAN": 0.22, "HSE06": -0.06, "DD-PBE0": -0.57, "HISS": -0.45, "HSE06, relaxed": -0.08}, "stable_charge_at_the_conduction_edge,_before_any_hop": {"r²SCAN": "+2", "HSE06": "0", "DD-PBE0": "0", "HISS": "0", "HSE06, relaxed": "0"}, "those_methods_agree_on_it": false, "levels_with_every_charge_at_the_chosen_site_eV": {"(+2/0)": {"r²SCAN": -0.11, "HSE06": -0.36, "DD-PBE0": -0.84, "HISS": -0.67, "HSE06, relaxed": -0.37}}, "notes": ["At charge +2, the film doesn't go back once the defect is undone, but in r²SCAN stays 0.20 eV over where it began.", "At charge 0, the film doesn't go back once the defect is undone, but in r²SCAN stays 0.46 eV over where it began."], "note_on_the_runs": "A run of rough relaxations has up to four, with the time of all and the steps of the longest.", "run_times": ["rough r²SCAN relaxations of a search, in our DFT code, 43 runs (155 to 156 atoms): 122 to 2,909 s each on 4 vCPUs (AMD EPYC, AMD EPYC 9755, Intel Xeon).", "relaxations with a learned potential, and not DFT (155 atoms): 6 s on one shared H100.", "rough r²SCAN relaxations of a search, in our DFT code, 10 runs (155 to 156 atoms): 10 to 32 s each on one H100.", "rough r²SCAN relaxations of a search, in our DFT code, 6 runs (156 atoms): 391 to 914 s each on 8 vCPUs (AMD EPYC, AMD EPYC 9755).", "r²SCAN relaxation and single point, in our DFT code, 2 runs (155 to 156 atoms): 197 to 449 s each on 8 vCPUs (Intel Xeon).", "single points in HSE06, DD-PBE0, HISS, with the search for lower states, in our DFT code, 4 runs (155 atoms): 34 to 64 s each on one H100.", "HSE06 relaxation and single point, in our DFT code, 4 runs (155 atoms): 20 to 49 s each on one H100.", "r²SCAN relaxation and single point, in our DFT code, 4 runs (155 to 156 atoms): 12 to 21 s each on one H100.", "the molecule O₂ in each method, in our DFT code (2 atoms): 43 s on one H200.", "r²SCAN force constants by finite differences, in our DFT code (156 atoms): 285 s on 8 vCPUs (AMD EPYC 9755).", "rough r²SCAN relaxations of a search, in our DFT code (156 atoms): 7 s on one H200.", "r²SCAN relaxation and single point, in our DFT code (156 atoms): 11 s on one H200.", "single points in HSE06, DD-PBE0, HISS, with the search for lower states, in our DFT code (156 atoms): 33 s on one H200.", "HSE06 relaxation and single point, in our DFT code (156 atoms): 18 s on one H200.", "single points in r²SCAN, HSE06, DD-PBE0, HISS, with the search for lower states, in our DFT code (156 atoms): 92 s on one H200.", "single points in HSE06, with the search for lower states, in our DFT code (156 atoms): 30 s on one H200."]}